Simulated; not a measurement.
{"material": "Er on InP(110)", "family": "semiconductors under one contact", "design": {"semiconductor": "InP", "face": "(110)", "contact": "Er"}, "name": "Er on InP(110)", "semiconductor": "InP", "semiconductor_face": "(110)", "contact": "Er", "contact_structure": "hcp", "contact_space_group": "P6_3/mmc", "spin": "none, so any magnetic order is left out", "terminating_element": null, "segregated_element": null, "method": "Periodic cells of alternating semiconductor and contact, each with two interfaces and its own orientation of the contact, which takes the strain. The learned potential PET-MAD chose each cell's endings and arrangement. Our DFT code then relaxed all but the semiconductor's middle in r²SCAN (PAW, 480 eV). A barrier joins r²SCAN's Fermi level to the bulk's HSE06 band edges through the electrostatic potential in that middle, with spin–orbit coupling in the valence edge. It and the interface energy are means of the cell's two interfaces. The interface energy is against the bulk semiconductor and the strained contact, whose strain energy is the learned potential's, at the chemical potentials given, which are in the middle of any range that is left free, and against the pure element for any added atoms. That with no reservoir has each cell at the potentials that favour it least, of those that the two crystals allow. A relaxation has settled once its forces are under 0.12 eV/Å and the next step promises under 0.03 eV, or once they are under 0.35 eV/Å and two steps have gained under 0.03 eV.", "check_against_measurements": {"summary": "The calculated electron barriers were compared with 84 published values, for cleanly laid metals and a few silicides on 16 semiconductors, and their difference between two semiconductors under one contact was 0.42 eV off (root mean square), or 0.38 eV without two partly finished cases. Diamond, SiC, GaN and ZnO were then set aside, as their barriers had been 0.6 to 1.2 eV off in separate checks of changing the contact, and on the other eleven it was 0.30 eV off, against 0.58 eV for predicting none, with barriers that were 0.16 eV too low on average, and nearly 0.4 eV on ZnS, ZnTe and CdTe. The difference between two contacts on one III–V crystal was worse than predicting none, and so was that between two nitrides or other such compounds on Si or Ge. On Ge, counting a later comparison, six of the seven contacts that were calculated under 0.35 eV measure 0.49 to 0.60. The ordered alloys, InAs, GaSb, AlSb, AlP, BP, BAs, BeTe, CdSe, the polar faces of CdS, compound contacts on any of these but Si and Ge, hole barriers, interface energies and the effect of changing the face are unchecked.", "properties": {"electron barrier": {"bar": "missed, with an error in a change of 0.42 eV, against a bar of 0.40 and 1.50 for predicting no change, once two partly finished cases are counted", "least_change_taken_as_resolved": "0.45 eV"}}, "failed": {"a barrier's change between two contacts on one III–V crystal": "an error in a change of 0.22 eV, against a bar of 0.40 and 0.17 for predicting no change", "a barrier's change between two nitrides or other such compounds on Si or Ge": "an error in a change of 0.36 eV, against a bar of 0.40 and 0.26 for predicting no change"}}, "known_limit": "Where our DFT code holds a lanthanide's 4f shell in the core, it uses pslibrary's PAW files with an added f projector. That projector was set by agreement with VASP, so a repeat in VASP isn't wholly independent.", "notes": ["the 4f electrons of Er are held in the core, as for a trivalent atom", "every interface is clean and at 0 K; the search lets the outer 3 to 4 Å of each crystal mix, which for a reactive metal can take up most or all of the contact, as that may be only 11 Å thick", "the search is short and can miss the lowest arrangement, and the barriers have no image lowering or band bending", "the k-mesh is shifted to leave out the zone's centre, so states at a band's very edge aren't sampled; a negative barrier means that the Fermi level lies in the band, and its size is rough", "VASP supplied the band edges' small steps from the k-mesh to the true extrema, and the spin–orbit shift", "the learned potential was given Y in place of Er"], "caution": "Some of these results are doubtful; see the notes after them.", "electron_barrier_eV": 0.09, "hole_barrier_eV": 1.25, "hse06_band_gap_eV": 1.34, "interface_energy_J_per_m2": -3.34, "interface_energy_with_no_reservoir_J_per_m2": -3.19, "values_are": "means over the cells", "cells_without_a_result": 0, "barrier_standard_error_eV": 0.08, "barrier_standard_error_is": "from the difference between a cell's two interfaces", "chemical_potentials_against_the_elements_eV": {"In": -0.38, "P": -0.38, "Er": 0.0}, "cells": [{"contact_face": "(10-11)", "contact_strains_percent": [-6.8, -6.9], "area_angstrom2": 98.6, "formula": "Er45In43P50", "electron_barrier_eV": 0.08, "hole_barrier_eV": 1.26, "interface_energy_J_per_m2": -3.9, "rough_electron_barriers_at_the_semiconductors_upper_and_lower_faces_from_the_field_in_its_middle_eV": [-0.11, 0.27], "depth_of_the_deepest_atom_whose_bonding_differs_from_the_bulks_angstrom": 4.3, "k_mesh": [4, 4, 1], "largest_force_eV_per_angstrom": 0.099, "relaxation_settled": true, "thickest_mixed_layer_angstrom": 8.2, "contact_atoms": 45, "contact_atoms_over_3.6_angstrom_from_the_semiconductors": 1, "structure_from_the_learned_potential": {"lattice_angstrom": [[8.349, 5.904, 0.0], [-8.349, 5.904, 0.0], [-0.935, -2.273, 37.39]], "species": ["P", "P", "P", "Er", "Er", "Er", "Er", "Er", "Er", "Er", "P", "P", "P", "P", "P", "Er", "In", "Er", "In", "Er", "Er", "Er", "Er", "Er", "In", "In", "P", "P", "In", "In", "In", "In", "P", "P", "P", "In", "P", "In", "In", "In", "In", "In", "P", "P", "P", "P", "In", "In", "In", "In", "P", "P", "P", "P", "In", "In", "In", "In", "P", "P", "P", "P", "In", "In", "In", "In", "P", "P", "P", "P", "In", "In", "In", "In", "P", "P", "P", "P", "In", "In", "In", "In", "P", "P", "P", "P", "In", "P", "P", "P", "In", "In", "P", "In", "Er", "In", "P", "Er", "In", "Er", "Er", "In", "Er", "P", "P", "Er", "P", "Er", "P", "In", "Er", "Er", "Er", "Er", "P", "P", "Er", "P", "Er", "Er", "Er", "Er", "Er", "Er", "Er", "Er", "In", "Er", "Er", "Er", "Er", "Er", "Er", "Er", "Er", "Er", "Er", "Er"], "cartesian_positions_angstrom": [[6.363, 5.79, -15.618], [1.366, 9.517, -16.46], [-3.858, 8.28, -15.242], [-5.334, 5.478, -14.766], [-0.874, 9.029, -14.804], [-0.037, 5.244, -14.146], [2.476, 7.953, -14.406], [5.8, 8.704, -14.743], [4.33, 5.081, -13.953], [-0.092, 0.648, -13.635], [-2.71, 5.46, -13.59], [0.483, 7.397, -12.645], [-1.812, 10.328, -12.535], [4.415, 7.467, -12.47], [-6.041, 6.101, -12.161], [-3.668, 7.871, -12.334], [1.896, 3.547, -12.485], [0.636, 9.833, -11.516], [-0.995, 2.822, -11.782], [-4.072, 4.149, -11.534], [-1.055, 5.868, -10.954], [2.384, 6.736, -10.669], [6.016, 6.128, -10.436], [-7.065, 7.408, -9.887], [-1.981, 8.548, -9.535], [3.626, 3.893, -9.893], [-0.138, 10.682, -9.135], [0.781, 4.448, -9.47], [-2.058, 3.62, -9.041], [2.48, 9.503, -8.993], [-4.248, 5.67, -7.468], [4.107, 5.84, -7.454], [2.201, 1.565, -7.322], [2.084, 7.465, -7.39], [6.24, 7.468, -7.426], [0.024, 5.857, -7.329], [-2.142, 7.272, -7.278], [0.053, 0.231, -7.006], [-2.087, 8.855, -5.218], [2.087, 2.952, -5.218], [2.087, 8.855, -5.218], [-2.087, 2.952, -5.218], [-4.174, 4.428, -5.218], [0.0, 10.331, -5.218], [0.0, 4.428, -5.218], [4.174, 4.428, -5.218], [0.0, 0.0, -3.131], [4.174, 5.904, -3.131], [-4.174, 5.904, -3.131], [0.0, 5.904, -3.131], [-2.087, 7.38, -3.131], [-6.262, 7.38, -3.131], [2.087, 7.38, -3.131], [6.262, 7.38, -3.131], [2.087, 2.952, -1.044], [-2.087, 2.952, -1.044], [-2.087, 8.855, -1.044], [2.087, 8.855, -1.044], [0.0, 10.331, -1.044], [4.174, 4.428, -1.044], [-4.174, 4.428, -1.044], [0.0, 4.428, -1.044], [4.174, 5.904, 1.044], [0.0, 5.904, 1.044], [-8.349, 5.904, 1.044], [-4.174, 5.904, 1.044], [-6.262, 7.38, 1.044], [6.262, 7.38, 1.044], [-2.087, 7.38, 1.044], [2.087, 7.38, 1.044], [-2.087, 2.952, 3.131], [2.087, 8.855, 3.131], [2.087, 2.952, 3.131], [-2.087, 8.855, 3.131], [4.174, 4.428, 3.131], [0.0, 4.428, 3.131], [0.0, 10.331, 3.131], [-4.174, 4.428, 3.131], [0.0, 5.904, 5.218], [-4.174, 5.904, 5.218], [4.174, 5.904, 5.218], [0.0, 0.0, 5.218], [6.262, 7.38, 5.218], [2.087, 7.38, 5.218], [-6.262, 7.38, 5.218], [-2.087, 7.38, 5.218], [-1.994, 9.208, 6.961], [-0.072, 4.263, 7.284], [0.253, 10.394, 7.274], [4.126, 4.57, 7.38], [2.132, 8.588, 7.501], [2.082, 2.629, 7.514], [-4.229, 4.51, 7.515], [-2.217, 2.58, 7.558], [-2.061, 5.841, 8.358], [4.046, 6.792, 8.919], [-2.292, 8.308, 9.329], [-0.939, 10.746, 9.667], [0.816, 4.827, 9.722], [3.778, 3.638, 10.087], [-5.359, 4.73, 10.444], [1.109, 1.606, 10.386], [-2.082, 2.229, 11.051], [-1.622, 5.016, 10.95], [0.692, 9.359, 11.406], [2.409, 7.064, 11.545], [5.465, 5.412, 11.647], [-1.539, 7.758, 11.818], [-4.329, 3.051, 12.365], [-4.825, 7.247, 12.322], [0.597, 4.177, 12.722], [7.772, 5.297, 13.206], [-2.848, 4.892, 13.508], [4.323, 3.987, 13.681], [-1.075, 2.299, 13.85], [2.412, 5.886, 14.028], [4.584, 7.525, 14.676], [-1.561, 9.08, 14.688], [0.155, 7.022, 14.917], [1.658, 1.554, 14.735], [-3.439, 7.31, 15.95], [-3.992, 4.438, 17.477], [0.83, 9.993, 16.65], [-0.897, 3.887, 16.315], [2.313, 4.909, 16.665], [5.689, 4.324, 17.087], [-0.917, 0.746, 16.173], [-6.627, 7.574, 17.854], [-1.918, 1.361, 19.042], [2.635, 7.631, 19.185], [0.922, 1.081, 21.53], [4.515, 1.484, 19.809], [-0.759, 6.907, 18.32], [-3.235, 3.92, 20.912], [-6.114, 4.901, 19.806], [0.188, 4.33, 20.041], [3.646, 4.581, 19.979], [7.518, 3.861, 20.136]]}, "structure_relaxed_in_r2scan": {"lattice_angstrom": [[8.349, 5.904, 0.0], [-8.349, 5.904, 0.0], [-0.863, -2.184, 36.188]], "species": ["P", "P", "P", "Er", "Er", "Er", "Er", "Er", "Er", "Er", "P", "P", "P", "P", "P", "Er", "In", "Er", "In", "Er", "Er", "Er", "Er", "Er", "In", "In", "P", "P", "In", "In", "In", "In", "P", "P", "P", "In", "P", "In", "In", "In", "In", "In", "P", "P", "P", "P", "In", "In", "In", "In", "P", "P", "P", "P", "In", "In", "In", "In", "P", "P", "P", "P", "In", "In", "In", "In", "P", "P", "P", "P", "In", "In", "In", "In", "P", "P", "P", "P", "In", "In", "In", "In", "P", "P", "P", "P", "In", "P", "P", "P", "In", "In", "P", "In", "Er", "In", "P", "Er", "In", "Er", "Er", "In", "Er", "P", "P", "Er", "P", "Er", "P", "In", "Er", "Er", "Er", "Er", "P", "P", "Er", "P", "Er", "Er", "Er", "Er", "Er", "Er", "Er", "Er", "In", "Er", "Er", "Er", "Er", "Er", "Er", "Er", "Er", "Er", "Er", "Er"], "cartesian_positions_angstrom": [[6.465, 6.468, -15.991], [1.694, 8.843, -16.502], [-3.448, 8.441, -15.17], [-5.392, 4.987, -14.794], [-0.637, 8.791, -14.783], [-0.128, 5.012, -13.861], [2.375, 7.659, -14.031], [5.684, 8.622, -14.285], [4.627, 5.244, -14.053], [-0.031, 0.511, -13.876], [-2.853, 5.353, -13.436], [0.398, 7.223, -12.327], [-1.636, 10.3, -12.668], [4.311, 7.384, -12.158], [-5.984, 6.081, -12.266], [-3.607, 7.806, -12.47], [2.227, 3.896, -12.18], [0.758, 9.796, -11.626], [-0.722, 2.706, -11.862], [-4.106, 4.082, -11.359], [-1.149, 5.719, -10.79], [2.291, 6.662, -10.342], [6.154, 6.047, -10.581], [-6.938, 7.369, -9.973], [-2.068, 8.478, -9.627], [3.742, 3.894, -9.738], [-0.092, 10.684, -9.268], [0.621, 4.414, -9.234], [-1.925, 3.313, -9.133], [2.4, 9.58, -8.957], [-4.277, 5.708, -7.481], [4.11, 5.806, -7.446], [2.187, 1.587, -7.357], [2.084, 7.49, -7.403], [6.222, 7.39, -7.338], [-0.02, 5.933, -7.274], [-2.17, 7.314, -7.301], [0.057, 0.188, -7.089], [-2.087, 8.855, -5.218], [2.087, 2.952, -5.218], [2.087, 8.855, -5.218], [-2.087, 2.952, -5.218], [-4.174, 4.428, -5.218], [0.0, 10.331, -5.218], [0.0, 4.428, -5.218], [4.174, 4.428, -5.218], [0.0, 0.0, -3.131], [4.174, 5.904, -3.131], [-4.174, 5.904, -3.131], [0.0, 5.904, -3.131], [-2.087, 7.38, -3.131], [-6.262, 7.38, -3.131], [2.087, 7.38, -3.131], [6.262, 7.38, -3.131], [2.087, 2.952, -1.044], [-2.087, 2.952, -1.044], [-2.087, 8.855, -1.044], [2.087, 8.855, -1.044], [0.0, 10.331, -1.044], [4.174, 4.428, -1.044], [-4.174, 4.428, -1.044], [0.0, 4.428, -1.044], [4.174, 5.904, 1.044], [0.0, 5.904, 1.044], [-8.349, 5.904, 1.044], [-4.174, 5.904, 1.044], [-6.262, 7.38, 1.044], [6.262, 7.38, 1.044], [-2.087, 7.38, 1.044], [2.087, 7.38, 1.044], [-2.087, 2.952, 3.131], [2.087, 8.855, 3.131], [2.087, 2.952, 3.131], [-2.087, 8.855, 3.131], [4.174, 4.428, 3.131], [0.0, 4.428, 3.131], [0.0, 10.331, 3.131], [-4.174, 4.428, 3.131], [0.0, 5.904, 5.218], [-4.174, 5.904, 5.218], [4.174, 5.904, 5.218], [0.0, 0.0, 5.218], [6.262, 7.38, 5.218], [2.087, 7.38, 5.218], [-6.262, 7.38, 5.218], [-2.087, 7.38, 5.218], [-2.037, 9.261, 6.994], [0.006, 4.195, 7.225], [0.119, 10.502, 7.292], [4.03, 4.491, 7.338], [2.011, 8.685, 7.712], [2.045, 2.459, 7.56], [-4.123, 4.505, 7.441], [-2.16, 2.522, 7.575], [-1.897, 5.818, 8.152], [4.184, 6.584, 8.981], [-1.83, 8.194, 9.309], [-0.397, 10.463, 9.929], [0.994, 4.95, 9.553], [4.105, 3.309, 9.812], [-4.636, 4.913, 10.188], [1.181, 1.544, 10.444], [-2.088, 2.147, 10.93], [-1.801, 4.918, 10.789], [0.44, 9.291, 12.278], [2.141, 7.518, 11.177], [5.493, 5.304, 11.161], [-1.734, 7.538, 11.872], [-4.326, 3.122, 12.175], [-4.787, 7.143, 12.273], [0.382, 4.297, 12.446], [7.194, 5.309, 13.402], [-2.587, 4.679, 13.633], [3.916, 4.198, 13.216], [-1.216, 2.198, 13.495], [2.03, 6.148, 13.514], [4.376, 7.391, 14.38], [-2.281, 8.919, 14.256], [0.133, 7.839, 14.819], [1.364, 1.629, 14.319], [-3.865, 7.199, 15.532], [-3.764, 4.115, 16.665], [2.41, 10.287, 14.026], [-0.964, 2.765, 16.173], [1.902, 4.845, 15.91], [5.43, 4.464, 16.453], [0.162, -0.525, 16.35], [-6.556, 7.963, 17.626], [-1.498, 0.736, 19.031], [2.538, 7.8, 17.733], [1.359, 0.842, 21.063], [4.75, 1.868, 18.912], [-1.027, 6.02, 17.614], [-3.274, 3.843, 20.065], [-5.977, 5.142, 18.586], [0.094, 3.792, 19.517], [3.161, 5.054, 19.248], [7.958, 3.175, 18.919]]}}, {"contact_face": "(0001)", "contact_strains_percent": [-4.9, -6.8], "area_angstrom2": 98.6, "formula": "Er60In50P54", "electron_barrier_eV": 0.04, "hole_barrier_eV": 1.29, "interface_energy_J_per_m2": -3.26, "rough_electron_barriers_at_the_semiconductors_upper_and_lower_faces_from_the_field_in_its_middle_eV": [-0.1, 0.19], "depth_of_the_deepest_atom_whose_bonding_differs_from_the_bulks_angstrom": 4.3, "k_mesh": [4, 2, 1], "largest_force_eV_per_angstrom": 0.067, "relaxation_settled": true, "thickest_mixed_layer_angstrom": 7.8, "contact_atoms": 60, "contact_atoms_over_3.6_angstrom_from_the_semiconductors": 16, "structure_from_the_learned_potential": {"lattice_angstrom": [[0.0, 5.904, 0.0], [-16.698, 0.0, 0.0], [-2.626, 0.145, 44.604]], "species": ["Er", "Er", "Er", "Er", "Er", "Er", "Er", "Er", "Er", "Er", "P", "P", "P", "P", "P", "Er", "Er", "Er", "Er", "Er", "Er", "Er", "Er", "P", "P", "In", "In", "In", "In", "In", "In", "P", "Er", "P", "In", "Er", "P", "P", "In", "In", "In", "P", "In", "P", "In", "In", "P", "P", "In", "P", "P", "In", "In", "In", "In", "In", "P", "P", "P", "P", "In", "In", "In", "In", "P", "P", "P", "P", "In", "In", "In", "In", "P", "P", "P", "P", "In", "In", "In", "In", "P", "P", "P", "P", "In", "In", "In", "In", "P", "P", "P", "P", "In", "In", "In", "In", "P", "P", "P", "P", "In", "In", "In", "P", "In", "P", "P", "P", "In", "Er", "P", "In", "P", "In", "Er", "Er", "In", "In", "Er", "P", "P", "Er", "Er", "P", "In", "Er", "Er", "Er", "Er", "Er", "P", "P", "P", "P", "Er", "In", "Er", "Er", "Er", "Er", "Er", "Er", "Er", "Er", "Er", "Er", "Er", "Er", "Er", "Er", "Er", "Er", "Er", "Er", "Er", "Er", "Er", "Er", "Er", "Er", "Er", "Er", "Er", "Er"], "cartesian_positions_angstrom": [[-8.998, 3.729, -19.216], [-12.228, 3.531, -18.732], [-15.592, 3.816, -19.249], [-7.013, 0.904, -18.674], [-0.627, 1.188, -18.304], [-1.866, 4.156, -17.809], [-5.688, 3.922, -18.139], [-10.324, 0.598, -17.741], [-13.864, 0.616, -17.874], [-3.765, 1.085, -17.467], [-8.179, 5.106, -16.7], [-16.029, 5.36, -16.511], [-12.142, 5.357, -15.991], [-5.706, 2.239, -15.927], [-1.814, 2.308, -15.762], [-12.016, 2.445, -15.522], [-8.393, 2.454, -15.581], [-15.761, 2.69, -15.644], [-6.062, 5.419, -14.962], [-1.522, 5.564, -14.795], [-9.957, 5.437, -14.246], [-14.204, -0.121, -14.179], [-3.794, 2.467, -13.798], [-3.901, 5.337, -13.346], [-7.75, 0.831, -13.121], [-13.77, 2.92, -13.036], [-10.395, 2.651, -12.839], [-7.286, 3.372, -12.642], [0.017, 1.272, -12.66], [0.221, 4.147, -12.449], [-12.209, 5.237, -11.664], [-14.323, 1.038, -11.401], [-5.872, 5.946, -11.196], [-3.666, 1.899, -11.129], [-9.526, 0.422, -11.07], [-2.329, 5.483, -11.1], [-8.222, 4.724, -9.498], [-0.098, 4.225, -9.633], [-2.282, 2.835, -9.191], [-10.181, 2.923, -9.524], [-14.544, 2.749, -9.442], [-12.428, 4.223, -9.334], [-6.11, 2.865, -9.714], [-4.226, 4.602, -9.265], [0.037, 5.746, -7.432], [-8.34, 5.95, -7.264], [-10.406, 1.512, -7.334], [-2.066, 1.341, -7.212], [-12.468, 5.877, -7.346], [-14.62, 1.383, -7.294], [-6.308, 1.614, -7.387], [-4.294, 0.098, -7.186], [-10.436, 2.952, -5.218], [-6.262, 2.952, -5.218], [-2.087, 2.952, -5.218], [-14.611, 2.952, -5.218], [-12.524, 4.428, -5.218], [-8.349, 4.428, -5.218], [-4.174, 4.428, -5.218], [0.0, 4.428, -5.218], [-8.349, 0.0, -3.131], [-4.174, 0.0, -3.131], [0.0, 0.0, -3.131], [-12.524, 0.0, -3.131], [-10.436, 1.476, -3.131], [-6.262, 1.476, -3.131], [-2.087, 1.476, -3.131], [-14.611, 1.476, -3.131], [-6.262, 2.952, -1.044], [-2.087, 2.952, -1.044], [-14.611, 2.952, -1.044], [-10.436, 2.952, -1.044], [-8.349, 4.428, -1.044], [-4.174, 4.428, -1.044], [0.0, 4.428, -1.044], [-12.524, 4.428, -1.044], [-4.174, 0.0, 1.044], [0.0, 0.0, 1.044], [-12.524, 0.0, 1.044], [-8.349, 0.0, 1.044], [-6.262, 1.476, 1.044], [-2.087, 1.476, 1.044], [-14.611, 1.476, 1.044], [-10.436, 1.476, 1.044], [-2.087, 2.952, 3.131], [-14.611, 2.952, 3.131], [-10.436, 2.952, 3.131], [-6.262, 2.952, 3.131], [-4.174, 4.428, 3.131], [0.0, 4.428, 3.131], [-12.524, 4.428, 3.131], [-8.349, 4.428, 3.131], [0.0, 0.0, 5.218], [-12.524, 0.0, 5.218], [-8.349, 0.0, 5.218], [-4.174, 0.0, 5.218], [-2.087, 1.476, 5.218], [-14.611, 1.476, 5.218], [-10.436, 1.476, 5.218], [-6.262, 1.476, 5.218], [-10.423, 3.034, 7.116], [-1.973, 2.873, 7.227], [-14.585, 3.188, 7.159], [-16.756, 4.604, 7.456], [-6.291, 2.868, 7.309], [-12.462, 4.67, 7.515], [-4.14, 4.471, 7.427], [-8.314, 4.601, 7.471], [-14.47, 1.621, 9.366], [-10.341, 5.046, 9.476], [-2.353, 1.757, 9.69], [-4.624, 0.638, 8.986], [-10.07, 1.94, 9.447], [-7.302, 1.319, 9.615], [-1.861, 4.759, 9.64], [-6.617, 4.265, 10.197], [-16.688, 0.912, 10.934], [-12.111, 1.626, 10.991], [-14.153, 4.74, 10.455], [-16.586, 3.683, 11.259], [-8.889, 4.647, 11.794], [-9.014, 1.703, 12.162], [-2.033, 2.563, 12.64], [-4.821, 3.954, 12.328], [-3.244, 5.717, 14.304], [-5.276, 1.132, 12.131], [-14.57, 2.196, 12.84], [-11.349, 4.723, 13.05], [-0.057, 5.305, 13.647], [-7.204, 4.459, 13.889], [-14.05, 5.063, 13.424], [-11.254, 1.841, 13.891], [-7.084, 1.519, 14.38], [-0.057, 2.263, 14.606], [-4.544, 2.841, 15.066], [-2.786, 0.932, 17.419], [-9.379, 0.598, 15.827], [-12.969, 0.589, 15.656], [-14.827, 3.674, 15.913], [-1.573, 3.81, 16.37], [-5.756, 0.17, 16.737], [-11.093, 3.514, 16.474], [0.461, 0.669, 17.173], [-7.563, 3.284, 17.322], [-8.268, 6.37, 19.489], [-6.602, 3.545, 20.879], [-11.634, 6.468, 18.731], [-10.184, 3.46, 19.948], [-14.821, 6.396, 20.608], [-13.572, 3.55, 18.84], [-1.671, 5.863, 20.11], [-16.9, 3.063, 19.356], [-4.997, 6.557, 20.314], [-4.125, 3.553, 18.554], [-9.201, 3.099, 23.18], [-7.403, 5.986, 23.183], [-12.873, 3.243, 22.166], [-10.898, 6.124, 22.294], [-16.114, 3.763, 22.529], [-14.118, 6.386, 23.903], [-2.912, 2.98, 21.844], [-17.46, 6.767, 23.334], [-5.742, 2.796, 24.084], [-3.946, 5.67, 23.369]]}, "structure_relaxed_in_r2scan": {"lattice_angstrom": [[0.0, 5.904, 0.0], [-16.698, 0.0, 0.0], [-2.369, 0.05, 43.901]], "species": ["Er", "Er", "Er", "Er", "Er", "Er", "Er", "Er", "Er", "Er", "P", "P", "P", "P", "P", "Er", "Er", "Er", "Er", "Er", "Er", "Er", "Er", "P", "P", "In", "In", "In", "In", "In", "In", "P", "Er", "P", "In", "Er", "P", "P", "In", "In", "In", "P", "In", "P", "In", "In", "P", "P", "In", "P", "P", "In", "In", "In", "In", "In", "P", "P", "P", "P", "In", "In", "In", "In", "P", "P", "P", "P", "In", "In", "In", "In", "P", "P", "P", "P", "In", "In", "In", "In", "P", "P", "P", "P", "In", "In", "In", "In", "P", "P", "P", "P", "In", "In", "In", "In", "P", "P", "P", "P", "In", "In", "In", "P", "In", "P", "P", "P", "In", "Er", "P", "In", "P", "In", "Er", "Er", "In", "In", "Er", "P", "P", "Er", "Er", "P", "In", "Er", "Er", "Er", "Er", "Er", "P", "P", "P", "P", "Er", "In", "Er", "Er", "Er", "Er", "Er", "Er", "Er", "Er", "Er", "Er", "Er", "Er", "Er", "Er", "Er", "Er", "Er", "Er", "Er", "Er", "Er", "Er", "Er", "Er", "Er", "Er", "Er", "Er"], "cartesian_positions_angstrom": [[-9.062, 3.585, -19.113], [-12.319, 3.811, -18.868], [-15.748, 3.881, -19.038], [-7.071, 0.955, -18.416], [-0.816, 1.256, -18.116], [-2.068, 4.201, -17.704], [-5.854, 3.916, -18.015], [-10.379, 0.572, -17.763], [-14.074, 0.791, -17.843], [-3.907, 1.122, -17.316], [-8.289, 5.051, -16.683], [-16.144, 5.473, -16.372], [-12.281, 5.584, -16.073], [-5.856, 2.26, -15.77], [-1.999, 2.429, -15.575], [-12.189, 2.701, -15.83], [-8.558, 2.499, -15.638], [-15.931, 2.868, -15.593], [-6.26, 5.46, -14.91], [-1.629, 5.686, -14.76], [-10.136, 5.429, -14.311], [-14.255, 0.147, -14.198], [-3.999, 2.53, -13.678], [-4.027, 5.36, -13.344], [-7.889, 0.797, -13.12], [-13.648, 3.156, -13.161], [-10.618, 2.537, -13.239], [-7.665, 3.488, -12.782], [-0.123, 1.654, -12.76], [0.529, 4.483, -12.372], [-12.253, 5.419, -11.692], [-14.383, 1.274, -11.504], [-6.02, 5.652, -11.224], [-2.402, 2.026, -11.478], [-9.514, 0.431, -11.069], [-2.306, 5.218, -11.245], [-8.13, 4.58, -9.566], [0.041, 4.414, -9.598], [-2.042, 2.909, -9.129], [-10.136, 2.816, -9.516], [-14.498, 2.831, -9.45], [-12.344, 4.245, -9.398], [-6.09, 2.586, -9.755], [-4.176, 4.508, -9.39], [0.104, 5.835, -7.391], [-8.267, 5.891, -7.318], [-10.353, 1.472, -7.297], [-2.048, 1.351, -7.206], [-12.413, 5.851, -7.374], [-14.542, 1.43, -7.31], [-6.256, 1.566, -7.318], [-4.26, 0.022, -7.275], [-10.436, 2.952, -5.218], [-6.262, 2.952, -5.218], [-2.087, 2.952, -5.218], [-14.611, 2.952, -5.218], [-12.524, 4.428, -5.218], [-8.349, 4.428, -5.218], [-4.174, 4.428, -5.218], [0.0, 4.428, -5.218], [-8.349, 0.0, -3.131], [-4.174, 0.0, -3.131], [0.0, 0.0, -3.131], [-12.524, 0.0, -3.131], [-10.436, 1.476, -3.131], [-6.262, 1.476, -3.131], [-2.087, 1.476, -3.131], [-14.611, 1.476, -3.131], [-6.262, 2.952, -1.044], [-2.087, 2.952, -1.044], [-14.611, 2.952, -1.044], [-10.436, 2.952, -1.044], [-8.349, 4.428, -1.044], [-4.174, 4.428, -1.044], [0.0, 4.428, -1.044], [-12.524, 4.428, -1.044], [-4.174, 0.0, 1.044], [0.0, 0.0, 1.044], [-12.524, 0.0, 1.044], [-8.349, 0.0, 1.044], [-6.262, 1.476, 1.044], [-2.087, 1.476, 1.044], [-14.611, 1.476, 1.044], [-10.436, 1.476, 1.044], [-2.087, 2.952, 3.131], [-14.611, 2.952, 3.131], [-10.436, 2.952, 3.131], [-6.262, 2.952, 3.131], [-4.174, 4.428, 3.131], [0.0, 4.428, 3.131], [-12.524, 4.428, 3.131], [-8.349, 4.428, 3.131], [0.0, 0.0, 5.218], [-12.524, 0.0, 5.218], [-8.349, 0.0, 5.218], [-4.174, 0.0, 5.218], [-2.087, 1.476, 5.218], [-14.611, 1.476, 5.218], [-10.436, 1.476, 5.218], [-6.262, 1.476, 5.218], [-10.388, 3.006, 7.139], [-1.991, 2.888, 7.201], [-14.527, 3.116, 7.237], [-16.7, 4.576, 7.402], [-6.267, 2.885, 7.368], [-12.416, 4.628, 7.503], [-4.12, 4.511, 7.43], [-8.32, 4.605, 7.475], [-14.375, 1.59, 9.47], [-10.301, 5.042, 9.461], [-2.298, 1.804, 9.579], [-4.572, 0.544, 9.202], [-10.0, 1.884, 9.452], [-7.312, 1.405, 9.684], [-1.756, 4.85, 9.455], [-6.69, 4.351, 10.28], [-16.74, 1.058, 10.908], [-12.033, 1.52, 11.042], [-14.187, 4.727, 10.426], [-16.717, 3.864, 11.239], [-8.958, 4.618, 11.796], [-9.045, 1.675, 12.186], [-2.155, 2.676, 12.53], [-5.05, 3.918, 12.432], [-3.255, 5.834, 14.365], [-5.412, 1.122, 12.265], [-14.589, 2.296, 12.75], [-11.371, 4.7, 13.066], [-0.103, 5.401, 13.585], [-7.374, 4.441, 13.95], [-14.087, 5.114, 13.298], [-11.286, 1.781, 13.879], [-7.236, 1.472, 14.376], [-0.119, 2.396, 14.424], [-4.617, 2.935, 15.006], [-2.798, 1.004, 17.264], [-9.502, 0.547, 15.901], [-13.033, 0.568, 15.606], [-14.885, 3.673, 15.678], [-1.53, 3.875, 16.284], [-5.893, 0.268, 16.671], [-11.243, 3.478, 16.341], [0.459, 0.685, 16.949], [-7.659, 3.385, 17.282], [-8.357, 6.626, 19.491], [-6.503, 3.748, 20.553], [-11.738, 6.746, 18.75], [-10.243, 3.788, 19.646], [-14.811, 6.492, 20.291], [-13.862, 3.693, 18.589], [-1.693, 5.668, 19.84], [-17.138, 2.78, 19.182], [-4.992, 6.712, 20.04], [-4.124, 3.637, 18.281], [-9.079, 2.924, 22.568], [-7.37, 5.844, 22.952], [-12.914, 3.364, 21.672], [-10.949, 6.108, 22.172], [-16.14, 3.875, 22.052], [-14.231, 6.772, 23.384], [-2.947, 2.948, 21.508], [-17.505, 6.864, 22.826], [-5.722, 2.695, 23.568], [-3.902, 5.648, 22.922]]}}, {"contact_face": "(10-10)", "contact_strains_percent": [6.7, -6.8], "area_angstrom2": 98.6, "formula": "Er52In46P50", "electron_barrier_eV": 0.15, "hole_barrier_eV": 1.19, "interface_energy_J_per_m2": -2.87, "rough_electron_barriers_at_the_semiconductors_upper_and_lower_faces_from_the_field_in_its_middle_eV": [0.21, 0.09], "depth_of_the_deepest_atom_whose_bonding_differs_from_the_bulks_angstrom": 4.3, "k_mesh": [4, 2, 1], "largest_force_eV_per_angstrom": 0.081, "relaxation_settled": true, "thickest_mixed_layer_angstrom": 6.3, "contact_atoms": 52, "contact_atoms_over_3.6_angstrom_from_the_semiconductors": 13, "structure_from_the_learned_potential": {"lattice_angstrom": [[0.0, 5.904, 0.0], [-16.698, 0.0, 0.0], [2.792, 1.974, 40.352]], "species": ["Er", "Er", "Er", "Er", "Er", "P", "P", "Er", "Er", "Er", "P", "Er", "P", "Er", "P", "Er", "Er", "P", "Er", "Er", "In", "In", "Er", "In", "In", "Er", "P", "P", "In", "In", "In", "P", "P", "In", "P", "P", "In", "In", "In", "P", "In", "In", "In", "In", "P", "P", "P", "P", "In", "In", "In", "In", "P", "P", "P", "P", "In", "In", "In", "In", "P", "P", "P", "P", "In", "In", "In", "In", "P", "P", "P", "P", "In", "In", "In", "In", "P", "P", "P", "P", "In", "In", "In", "In", "P", "P", "P", "P", "In", "In", "In", "In", "P", "P", "P", "P", "In", "P", "Er", "P", "In", "Er", "P", "In", "Er", "In", "Er", "Er", "P", "P", "P", "Er", "P", "Er", "Er", "In", "Er", "Er", "Er", "In", "In", "P", "P", "Er", "Er", "Er", "Er", "Er", "Er", "Er", "Er", "Er", "Er", "Er", "Er", "Er", "Er", "Er", "Er", "Er", "Er", "Er", "Er", "Er", "Er", "Er", "Er", "Er"], "cartesian_positions_angstrom": [[-13.657, 2.031, -16.595], [-7.565, 3.601, -16.152], [-0.624, 3.228, -16.686], [-3.886, 3.108, -15.623], [-10.987, 3.421, -15.173], [-11.742, 0.336, -15.173], [-15.703, 1.876, -14.722], [-8.798, 0.646, -14.454], [-14.555, 4.81, -14.644], [-1.485, 0.312, -14.604], [-6.153, 2.21, -14.1], [-5.496, 5.36, -13.609], [-2.869, 4.283, -13.317], [-13.404, 1.77, -12.972], [-10.678, 2.265, -12.492], [-0.474, 3.13, -12.499], [-10.719, 5.24, -12.073], [-7.926, 5.356, -12.061], [-8.0, 2.491, -11.915], [-4.315, 2.6, -11.811], [-16.217, 0.23, -11.949], [-13.745, 4.594, -11.64], [-2.505, 5.624, -10.91], [-5.683, 0.086, -10.641], [-14.949, 2.317, -10.033], [-11.572, 2.364, -9.805], [-11.992, 5.218, -9.702], [-0.131, 4.379, -9.693], [-2.04, 2.559, -9.587], [-8.856, 4.23, -9.458], [-6.405, 2.652, -9.256], [-4.261, 4.174, -9.27], [-14.626, 1.504, -7.478], [-16.631, 5.764, -7.419], [-10.433, 1.685, -7.373], [-2.011, 1.401, -7.313], [-8.448, 5.915, -7.307], [-4.141, 5.866, -7.268], [-12.462, 0.099, -7.231], [-6.275, 1.355, -7.132], [-10.436, 2.952, -5.218], [-6.262, 2.952, -5.218], [-2.087, 2.952, -5.218], [-14.611, 2.952, -5.218], [-12.524, 4.428, -5.218], [-8.349, 4.428, -5.218], [-4.174, 4.428, -5.218], [0.0, 4.428, -5.218], [-8.349, 0.0, -3.131], [-4.174, 0.0, -3.131], [0.0, 0.0, -3.131], [-12.524, 0.0, -3.131], [-10.436, 1.476, -3.131], [-6.262, 1.476, -3.131], [-2.087, 1.476, -3.131], [-14.611, 1.476, -3.131], [-6.262, 2.952, -1.044], [-2.087, 2.952, -1.044], [-14.611, 2.952, -1.044], [-10.436, 2.952, -1.044], [-8.349, 4.428, -1.044], [-4.174, 4.428, -1.044], [0.0, 4.428, -1.044], [-12.524, 4.428, -1.044], [-4.174, 0.0, 1.044], [0.0, 0.0, 1.044], [-12.524, 0.0, 1.044], [-8.349, 0.0, 1.044], [-6.262, 1.476, 1.044], [-2.087, 1.476, 1.044], [-14.611, 1.476, 1.044], [-10.436, 1.476, 1.044], [-2.087, 2.952, 3.131], [-14.611, 2.952, 3.131], [-10.436, 2.952, 3.131], [-6.262, 2.952, 3.131], [-4.174, 4.428, 3.131], [0.0, 4.428, 3.131], [-12.524, 4.428, 3.131], [-8.349, 4.428, 3.131], [0.0, 0.0, 5.218], [-12.524, 0.0, 5.218], [-8.349, 0.0, 5.218], [-4.174, 0.0, 5.218], [-2.087, 1.476, 5.218], [-14.611, 1.476, 5.218], [-10.436, 1.476, 5.218], [-6.262, 1.476, 5.218], [-2.076, 3.071, 7.017], [-6.166, 3.013, 7.275], [-14.662, 3.064, 7.132], [-10.51, 3.131, 7.219], [-8.272, 4.495, 7.494], [-16.768, 4.701, 7.439], [-12.645, 4.619, 7.418], [-4.105, 4.569, 7.482], [-1.202, 1.409, 9.331], [-6.247, 1.936, 9.628], [-14.729, 5.397, 9.378], [-10.911, 1.73, 9.285], [-7.381, 5.524, 9.952], [-2.266, 4.385, 9.692], [-15.134, 2.3, 9.58], [-4.414, 0.544, 10.878], [-8.797, 2.793, 10.558], [-10.384, 5.804, 11.038], [-5.428, 3.537, 11.856], [-12.78, 2.434, 11.046], [-12.971, 5.323, 11.459], [-2.761, 2.902, 12.173], [-16.849, 5.594, 11.22], [-16.64, 2.781, 12.028], [-7.629, 2.143, 13.193], [-8.42, 5.064, 13.401], [-15.026, 5.651, 13.326], [-10.466, 2.108, 13.423], [-11.742, 5.022, 13.955], [-2.142, 5.882, 13.037], [-5.497, 0.627, 14.2], [-13.915, 2.585, 13.892], [-6.058, 3.622, 14.99], [-3.196, 0.352, 15.708], [-17.072, 4.201, 14.472], [-8.667, 1.986, 16.028], [-12.207, 2.012, 16.275], [-3.814, -0.975, 18.266], [-7.217, -1.028, 17.606], [-10.577, -0.912, 17.464], [-14.034, -0.905, 17.074], [-17.535, -0.54, 16.888], [-2.866, 3.126, 15.027], [-5.115, 1.867, 17.37], [-15.978, 2.245, 16.024], [-4.412, 2.402, 20.577], [-7.716, 1.91, 19.518], [-11.036, 2.065, 19.474], [-14.539, 2.14, 19.239], [-18.168, 2.393, 18.974], [-5.985, -0.508, 20.98], [-9.206, -1.254, 20.677], [-12.677, -0.814, 20.555], [-16.112, -0.734, 20.206], [-2.489, -0.554, 21.452], [-7.028, 2.647, 22.928], [-10.024, 1.122, 22.661], [-13.32, 2.184, 22.682], [-16.736, 2.258, 22.35], [-3.288, 2.581, 23.661]]}, "structure_relaxed_in_r2scan": {"lattice_angstrom": [[0.0, 5.904, 0.0], [-16.698, 0.0, 0.0], [2.978, 2.086, 39.441]], "species": ["Er", "Er", "Er", "Er", "Er", "P", "P", "Er", "Er", "Er", "P", "Er", "P", "Er", "P", "Er", "Er", "P", "Er", "Er", "In", "In", "Er", "In", "In", "Er", "P", "P", "In", "In", "In", "P", "P", "In", "P", "P", "In", "In", "In", "P", "In", "In", "In", "In", "P", "P", "P", "P", "In", "In", "In", "In", "P", "P", "P", "P", "In", "In", "In", "In", "P", "P", "P", "P", "In", "In", "In", "In", "P", "P", "P", "P", "In", "In", "In", "In", "P", "P", "P", "P", "In", "In", "In", "In", "P", "P", "P", "P", "In", "In", "In", "In", "P", "P", "P", "P", "In", "P", "Er", "P", "In", "Er", "P", "In", "Er", "In", "Er", "Er", "P", "P", "P", "Er", "P", "Er", "Er", "In", "Er", "Er", "Er", "In", "In", "P", "P", "Er", "Er", "Er", "Er", "Er", "Er", "Er", "Er", "Er", "Er", "Er", "Er", "Er", "Er", "Er", "Er", "Er", "Er", "Er", "Er", "Er", "Er", "Er", "Er", "Er"], "cartesian_positions_angstrom": [[-13.997, 1.892, -16.302], [-7.584, 3.913, -15.709], [-0.552, 3.441, -16.097], [-3.847, 2.832, -15.538], [-11.117, 3.331, -15.208], [-12.016, 0.227, -14.951], [-15.687, 2.156, -14.208], [-8.847, 0.763, -14.446], [-14.559, 4.837, -14.364], [-1.355, 0.446, -14.423], [-6.117, 2.325, -14.01], [-5.103, 5.643, -13.865], [-2.662, 4.236, -13.427], [-13.37, 1.799, -12.799], [-10.677, 2.252, -12.472], [-0.467, 3.184, -12.193], [-10.729, 5.19, -12.156], [-7.922, 5.403, -12.202], [-8.03, 2.562, -11.986], [-4.286, 2.694, -11.926], [-16.201, 0.296, -11.71], [-13.687, 4.624, -11.457], [-2.533, 5.709, -11.042], [-5.65, 0.142, -10.89], [-14.936, 2.354, -9.901], [-11.494, 2.417, -9.791], [-11.765, 5.239, -9.692], [-0.223, 4.382, -9.606], [-2.218, 2.611, -9.525], [-8.829, 4.214, -9.502], [-6.338, 2.644, -9.38], [-4.314, 4.324, -9.354], [-14.62, 1.475, -7.442], [-16.671, 5.793, -7.397], [-10.402, 1.684, -7.374], [-2.062, 1.408, -7.292], [-8.431, 5.893, -7.342], [-4.186, 5.876, -7.275], [-12.423, 0.098, -7.241], [-6.29, 1.399, -7.205], [-10.436, 2.952, -5.218], [-6.262, 2.952, -5.218], [-2.087, 2.952, -5.218], [-14.611, 2.952, -5.218], [-12.524, 4.428, -5.218], [-8.349, 4.428, -5.218], [-4.174, 4.428, -5.218], [0.0, 4.428, -5.218], [-8.349, 0.0, -3.131], [-4.174, 0.0, -3.131], [0.0, 0.0, -3.131], [-12.524, 0.0, -3.131], [-10.436, 1.476, -3.131], [-6.262, 1.476, -3.131], [-2.087, 1.476, -3.131], [-14.611, 1.476, -3.131], [-6.262, 2.952, -1.044], [-2.087, 2.952, -1.044], [-14.611, 2.952, -1.044], [-10.436, 2.952, -1.044], [-8.349, 4.428, -1.044], [-4.174, 4.428, -1.044], [0.0, 4.428, -1.044], [-12.524, 4.428, -1.044], [-4.174, 0.0, 1.044], [0.0, 0.0, 1.044], [-12.524, 0.0, 1.044], [-8.349, 0.0, 1.044], [-6.262, 1.476, 1.044], [-2.087, 1.476, 1.044], [-14.611, 1.476, 1.044], [-10.436, 1.476, 1.044], [-2.087, 2.952, 3.131], [-14.611, 2.952, 3.131], [-10.436, 2.952, 3.131], [-6.262, 2.952, 3.131], [-4.174, 4.428, 3.131], [0.0, 4.428, 3.131], [-12.524, 4.428, 3.131], [-8.349, 4.428, 3.131], [0.0, 0.0, 5.218], [-12.524, 0.0, 5.218], [-8.349, 0.0, 5.218], [-4.174, 0.0, 5.218], [-2.087, 1.476, 5.218], [-14.611, 1.476, 5.218], [-10.436, 1.476, 5.218], [-6.262, 1.476, 5.218], [-2.1, 2.931, 7.186], [-6.126, 3.005, 7.279], [-14.572, 3.042, 7.175], [-10.488, 3.094, 7.256], [-8.246, 4.477, 7.449], [-16.729, 4.594, 7.391], [-12.593, 4.641, 7.407], [-4.061, 4.6, 7.436], [-2.507, 1.886, 9.924], [-6.318, 1.846, 9.591], [-14.671, 5.465, 9.336], [-10.837, 1.704, 9.342], [-7.335, 5.375, 9.875], [-1.966, 4.906, 9.436], [-14.929, 2.385, 9.628], [-4.668, 0.249, 11.055], [-8.727, 2.684, 10.625], [-10.323, 5.667, 11.005], [-5.342, 3.282, 11.785], [-12.674, 2.431, 11.103], [-12.944, 5.265, 11.433], [-2.576, 3.393, 12.009], [-16.683, 5.76, 11.14], [-16.575, 2.957, 11.807], [-7.605, 1.99, 13.119], [-8.346, 5.078, 13.358], [-14.976, 5.86, 13.17], [-10.412, 1.987, 13.348], [-11.688, 4.898, 13.836], [-2.017, 6.242, 12.841], [-5.302, 0.622, 14.258], [-14.2, 2.814, 13.964], [-5.926, 3.672, 14.789], [-2.818, 0.726, 15.626], [-16.869, 4.643, 14.681], [-8.578, 2.077, 15.816], [-12.218, 1.899, 15.915], [-3.94, -0.848, 17.949], [-7.136, -1.043, 17.344], [-10.477, -0.75, 17.173], [-14.145, -1.073, 16.614], [-17.449, -0.732, 17.395], [-2.793, 3.541, 14.752], [-4.94, 2.025, 17.089], [-16.721, 1.89, 15.56], [-4.865, 2.278, 20.099], [-8.11, 1.678, 19.05], [-11.415, 2.369, 19.01], [-15.021, 1.817, 18.611], [-18.516, 2.364, 18.764], [-6.157, -0.618, 20.838], [-9.251, -1.354, 20.283], [-12.702, -0.588, 19.94], [-15.948, -1.183, 20.465], [-2.51, -0.358, 20.812], [-7.328, 2.408, 22.259], [-10.32, 1.108, 21.942], [-13.586, 2.351, 21.731], [-16.905, 1.874, 21.998], [-3.305, 3.012, 22.724]]}}], "notes_on_the_results": {"notes": ["in cells 1, 2 and 3 the two interfaces together are rich in the semiconductor's anions, as the search could choose among a face's endings and add atoms; a real contact with fewer to draw on could have another barrier", "at electron barriers under 0.09 eV the Fermi level is inside r²SCAN's own conduction band, whose electrons may hold the barrier up", "in all of its cells the two crystals have mixed, so the interface isn't abrupt: the barrier there is that of the mixed layer found, and not of the contact's own crystal and face, and the interface energy includes the heat of that reaction, as far as this thin cell and short search let it go", "the search could add or remove atoms at the chemical potentials given, as if from a reservoir, and the interface energy includes what that gained; had the two crystals been their only source, with pure elements left over, the same cells would give −3.19 J/m², or less if those elements reacted in turn", "in cells 1, 2 and 3 the thin contact has sheared, changed its structure or lost its order, as most atoms in its middle have left its crystal's sites, and the interface energy includes what that gained", "the learned potential has this contact's own cell up to 4% from r²SCAN's, so its choice of cells, and the strain energy that the interface energy rests on, are less sure"]}, "run_times": ["structure search with the learned potential PET-MAD, 3 runs (138 to 164 atoms): 832 to 1,015 s each on 16 vCPUs (AMD EPYC).", "r²SCAN relaxation in our DFT code, 3 runs (138 to 164 atoms): 681 to 926 s each on 16 vCPUs (AMD EPYC).", "r²SCAN single point in our DFT code (138 atoms): 441 s on 60 vCPUs (AMD EPYC).", "r²SCAN single point in our DFT code (164 atoms): 87 s on 60 vCPUs (Intel Xeon).", "r²SCAN single point in our DFT code (148 atoms): 151 s on 16 vCPUs (AMD EPYC)."]}